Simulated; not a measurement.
{"formula": "La2Ni4Sb3P", "space_group": "P-4m2", "property": "plasma frequency and Fermi velocity", "method": {"name": "r²SCAN", "program": "The DFT code and BoltzTraP2 26.3.1", "known_error": "In our tests on 28 metals, its plasma frequencies missed the measured ones by 13% in the median and were mostly too high, most of all in the magnets Fe and FeSn, at 1.7 and 2.6 times the measured."}, "notes": ["BoltzTraP2 interpolated the bands from 660 irreducible k-points. The sums over the Fermi surface are at 300 K, without spin–orbit coupling. The plasma frequency is Drude's, unscreened. All electrons are taken to have one mean free path λ, which isn't calculated. Correlations that make electrons heavier are left out."], "values": {"plasma_frequency_eV": 3.52, "rms_fermi_velocity_1e5_m_per_s": 5.01, "resistivity_times_mean_free_path_1e-16_ohm_m2": 20.9, "lowest_plasma_frequency_eV": 2.48, "highest_plasma_frequency_eV": 3.94, "resistivity_times_mean_free_path_along_best_axis_1e-16_ohm_m2": 16.5, "resistivity_times_mean_free_path_along_worst_axis_1e-16_ohm_m2": 43.7}, "structure": {"cell": {"a": 4.42, "c": 9.799}, "sites": [["La", "2g", 0, 0.5, 0.2536], ["Ni", "1a", 0, 0, 0], ["Ni", "1b", 0.5, 0.5, 0], ["Ni", "2g", 0, 0.5, 0.6072], ["Sb", "1c", 0.5, 0.5, 0.5], ["Sb", "2g", 0, 0.5, 0.8696], ["P", "1d", 0, 0, 0.5]], "relaxed_in": "r²SCAN", "starting_structure": "a calculated one from the Alexandria database"}, "ground_state": {"method": "r²SCAN", "program": "dft", "energy_above_hull_meV_per_atom": 73, "magnetic_order": "none"}, "notes_on_the_results": {"notes": ["The plasma frequency is 3.94 eV in the ab plane and 2.48 along c, with a root mean square of 3.52. On their own k-mesh, these sums have 0.36 states per eV and atom at the Fermi level.", "The resistivity times λ is 16.5 × 10⁻¹⁶ Ω m² in the ab plane and 43.7 along c, with a harmonic mean of 20.9."]}, "run_times": {"this_property": ["r²SCAN single point with band energies (10 atoms, 256 k-points, bands at 50 k-points): 37 s on 4 vCPUs (AMD EPYC).", "r²SCAN single point with band energies, 6 runs (10 atoms, 256 k-points): from 13 s (bands at 126 k-points) to 33 s (bands at 320 k-points) on 16 vCPUs (AMD EPYC), summing to 2.6 min.", "BoltzTraP2, band interpolation and Boltzmann transport, 4 runs (10 atoms, 7 bands): from 2 s (50 irreducible k-points) to 7 s (660 irreducible k-points) on 4 vCPUs (AMD EPYC), summing to 16 s.", "Together these used 45 vCPU-minutes."]}}